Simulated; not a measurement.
{"formula": "Sr2CuInO3S", "space_group": "P4/nmm", "property": "band gap under pressure", "method": {"name": "r²SCAN, from cells of slightly less and more volume with the shape and atoms relaxed, at 0 K", "program": "dft", "known_error": "In our tests of r²SCAN on nine mostly stiff crystals without moments, the gap's dE/d ln V was on average 1.0 eV from the measured one and its dE/dP 7 meV per GPa, though a soft crystal's error per GPa can be many times that."}, "notes": ["The remaining notes are on the crystal's structure and ground state.", "r²SCAN puts Cu's and Ag's filled d levels too high, so such a compound's gap is typically 0.8 to 1.5 eV too narrow, and can close."], "structure": {"origin_choice": 2, "cell": {"a": 4.09, "c": 15.518}, "sites": [["Sr", "2c", 0.25, 0.25, 0.1767], ["Sr", "2c", 0.25, 0.25, 0.4132], ["Cu", "2a", 0.75, 0.25, 0], ["In", "2c", 0.25, 0.25, 0.6998], ["O", "2c", 0.25, 0.25, 0.5651], ["O", "4f", 0.75, 0.25, 0.276], ["S", "2c", 0.25, 0.25, 0.9158]], "relaxed_in": "r²SCAN", "starting_structure": "a calculated one from the Materials Cloud three-dimensional crystals database, as copied in the data set Massive Atomic Diversity"}, "values": {"gap_slope_with_pressure_meV_per_GPa": 99.0, "gap_slope_with_log_volume_eV": -9.09, "least_direct_gap_slope_with_log_volume_eV": -9.09, "hydrostatic_bulk_modulus_GPa": 91.8}, "ground_state": {"method": "r²SCAN", "program": "dft", "energy_above_hull_meV_per_atom": 68, "band_gap_eV": 1.2, "magnetic_order": "none"}, "notes_on_the_results": {"notes": ["With 2% less and more volume (steps of 0.02 in ln V), and the shape and atoms relaxed, the pressure changes by +1.92 and −1.75 GPa, which is a bulk modulus of 91.8 GPa. Each 1% of volume changes a by 0.25% and c by 0.51%.", "The r²SCAN gap changes by +181 meV when squeezed and by −182 meV when stretched, so dE/d ln V is −9.09 eV and dE/dP is 99.0 meV per GPa.", "The gap stays direct, so the least direct gap has nearly the same slope."]}, "run_times": {"this_property": ["r²SCAN relaxation in a fixed cell, 5 runs (16 atoms, 243 k-points): from 10 s (1 step) to 17 s (6 steps) on 16 vCPUs (AMD EPYC), summing to 68 s.", "r²SCAN single point with band energies, 3 runs (16 atoms, 32 k-points): from 14 s (bands at 30 k-points) to 16 s (bands at 28 k-points) on 4 vCPUs (AMD EPYC), summing to 45 s.", "Together these used 21 vCPU-minutes."]}}